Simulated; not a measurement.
{"formula": "Mn2O3", "space_group": "Pbca", "property": "orbital make-up of the electronic states", "method": {"name": "r²SCAN+U (U = 1.7 eV on Mn), with Löwdin's projections of the states", "program": "our DFT code", "known_error": "In our tests on eleven compounds of Cr to Ni, VASP's U, which acts on other orbitals than our DFT code's, gave the d states 1 to 9 points more of the valence edge, in one made the lowest empty state another band's, and moved the d states' centre up by up to 0.4 eV and the anion's p down by up to 0.6 in the five where those were compared, while another choice of orbitals often changes a share by 10 to 60% of itself."}, "notes": ["Our DFT code projects the states on free atoms' orbitals, made orthogonal by Löwdin's method, and our own script averages over energy, so counts and shares are approximate.", "A shell's centre is the mean energy of the middle 80% of its filled states, over all its element's atoms, and its marks are the means around their 10% and 90% points. Its count includes its share of the bonds, so a formally empty shell has one too.", "What a shell has below the lowest energy that is counted, as in the 2s bands of N, O and F, is left out, so its count can be short.", "Energies are from the valence-band top, and states are counted down to −12 eV. A shell may have gaps between its marks, so its centre is a mean and needn't be a level. Weight in a distant band can pull a mark far out, and the centre too.", "The U lowers the filled states of the shell that it acts on and raises the empty ones, so these figures depend on its size.", "The shares of the highest filled and the lowest empty state are means over any states that are degenerate with them. Those within 0.3 eV can differ, since a flatter band nearby can outweigh that state.", "The rest of the states lies in shells that aren't named, such as most elements' outer s, or in no orbital, as between the atoms. Most metals' empty p shells aren't projected on, so their neighbours' counts and shares take in part of that weight.", "The remaining notes are on the crystal's structure and ground state.", "In our tests on oxides, the gap in r²SCAN with a U missed measured ones by 0.5 eV on average, and was about as often too wide as too narrow.", "r²SCAN+U can choose the wrong magnetic order, or give one to a crystal that really has none."], "caution": "The crystal's structure or ground state is in some doubt; see the notes after the results.", "values": {"filled_shells": {"Mn 3d": {"electrons_per_atom": 4.9, "centre_eV": -4.35, "lower_mark_eV": -6.7, "upper_mark_eV": -1.8}, "O 2p": {"electrons_per_atom": 5.1, "centre_eV": -4.39, "lower_mark_eV": -6.7, "upper_mark_eV": -2.0}}, "shares_within_0.3_eV_of_the_valence_band_top_percent": {"O 2p": 54, "Mn 3d": 42, "the rest": 4}, "shares_within_0.3_eV_of_the_conduction_band_bottom_percent": {"Mn 3d": 56, "O 2p": 36, "the rest": 8}, "shares_of_the_highest_filled_state_percent": {"O 2p": 57, "Mn 3d": 40, "the rest": 3}, "shares_of_the_lowest_empty_state_percent": {"Mn 3d": 62, "O 2p": 28, "the rest": 11}, "other_spins_edge_below_the_valence_band_top_eV": 2.4, "other_spins_edge_above_the_conduction_band_bottom_eV": 2.16, "top_and_bottom_have_opposite_spins": false}, "structure": {"cell": {"a": 9.476, "b": 9.482, "c": 9.443}, "sites": [["Mn", "4a", 0, 0, 0], ["Mn", "4b", 0, 0, 0.5], ["Mn", "8c", 0.0091, 0.2472, 0.2157], ["Mn", "8c", 0.2133, 0.0012, 0.7546], ["Mn", "8c", 0.243, 0.7145, 0.0075], ["O", "8c", 0.0781, 0.6261, 0.1491], ["O", "8c", 0.0859, 0.1281, 0.8592], ["O", "8c", 0.1207, 0.646, 0.4204], ["O", "8c", 0.1373, 0.1482, 0.5911], ["O", "8c", 0.1424, 0.5823, 0.8782], ["O", "8c", 0.1533, 0.0866, 0.1367]], "relaxed_in": "r²SCAN+U (U = 1.7 eV on Mn)", "starting_structure": "a measured one from the Crystallography Open Database"}, "ground_state": {"method": "r²SCAN+U", "program": "our DFT code", "energy_above_hull_meV_per_atom": 0, "magnetic_order": "ferromagnetic"}, "notes_on_the_results": {"notes": ["The remaining notes are on the crystal's structure and ground state.", "The gap depends on the magnetic order: on the k-points of the final runs in r²SCAN+U, an order with opposed spins at +9.7 meV per Mn has a gap about 0.4 eV wider than the given order's.", "The electrons with a U may settle in several states, and this is the lowest that a search found in this cell."]}, "run_times": {"this_property": ["Our DFT code, r²SCAN+U single point with density of states (80 atoms, 3×3×3 k-mesh, 6×6×6 k-mesh for the density of states, spin-polarised): 11 min on 16 vCPUs (AMD EPYC)."]}}